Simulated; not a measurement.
{"formula": "Ag2MgF4", "space_group": "Cmmm", "property": "quasiparticle band gap", "method": {"name": "G₀W₀ from r²SCAN with the DFT code's correction for the incomplete basis, without phonons or spin–orbit coupling, but for the values that name the coupling", "program": "The DFT code, with the basis correction from", "known_error": "In our tests on 29 compounds of Ag, G₀W₀ from r²SCAN with the basis correction and the self-energy's diagonal alone missed 16 measured band gaps by 0.2 eV on average (by 7% in the median) and by 0.4 at worst, and was too wide in 4 and too narrow in 12. It lay from 0.27 eV below to 0.70 eV above the 13 measured optical gaps, which excitons can lower, and differed from them by 9% in the median. Spin–orbit coupling was included in those tests."}, "notes": ["For the gap with spin–orbit coupling, each band edge is moved as the coupling moves it in r²SCAN.", "Excitons absorb light below this gap: in our calculations on halides by 0.1 eV in a network with a narrow gap, as in PbI₂, and by 0.5 to 2.3 eV where the gap is wide or the complexes are separate, as in NaCl, LiF and Cs₂TiBr₆.", "Coordinates of k are in the reciprocal axes of the conventional cell."], "caution": "The crystal's structure or ground state is in some doubt; see the notes after the results.", "values": {"band_gap_eV": 4.52, "gap_type": "indirect", "valence_top_at": "zone-boundary point k = (0, 0, 0.5)", "conduction_bottom_at": "Γ", "least_direct_gap_eV": 4.9, "least_direct_gap_at": "Γ", "numerical_error_eV": 0.4, "quasiparticle_weight_at_valence_top": 0.77, "quasiparticle_weight_at_conduction_bottom": 0.85, "gap_between_the_same_states_in_r²SCAN_eV": 1.53, "gap_between_the_same_states_with_bare_exchange_eV": 11.9, "band_gap_with_spin_orbit_eV": 4.45, "least_direct_gap_with_spin_orbit_eV": 4.83}, "structure": {"cell": {"a": 7.576, "b": 9.608, "c": 3.04}, "sites": [["Ag", "4e", 0.25, 0.25, 0], ["Mg", "2c", 0.5, 0, 0.5], ["F", "4g", 0.3277, 0, 0], ["F", "4j", 0, 0.2948, 0.5]], "relaxed_in": "r²SCAN", "starting_structure": "a calculated one, made by putting other elements into a structure from the Materials Project or the Crystallography Open Database and relaxing it with the learned potential PET-OMat"}, "ground_state": {"method": "r²SCAN", "program": "dft", "energy_above_hull_meV_per_atom": 67, "band_gap_eV": 1.53, "magnetic_order": "none"}, "notes_on_the_results": {"notes": ["On 64 k-points, with the screening and the empty bands cut off at 100 eV, G₀W₀'s gap is an unconverged 3.55 eV between the final edge states. Extrapolating the mesh, from 32 and 64 points, changes that by −0.02 eV. The DFT code's own correction for the incomplete basis, taken from two further runs on that finer mesh, one without it and one with it and with the program's own choice of bands and screening cutoff, changes it by +0.99 eV. The numerical error is about ±0.40 eV, mostly from the basis. The basis's share of that error isn't measured for this crystal, but is taken as 40% of the correction, and at least 0.25 eV.", "G₀W₀ more than doubles r²SCAN's gap, so it depends more than usual on that start. In our tests on 14 such crystals (with an extrapolated basis), a start from HSE06 gave 0.1 to 1.3 eV more, with a median of 0.45.", "The compact d levels of Ag converge very slowly with the basis in GW, so where they form a band edge, the gap rests on the DFT code's correction for that basis, and may be off by a few tenths of an eV.", "As is usual, this G₀W₀ takes only the self-energy's diagonal, and linearises the quasiparticle equation. The weights Z are from the runs without the basis correction.", "The DFT code gives the quasiparticle levels and their correction for the basis, and our own scripts extrapolate them in k-points and interpolate them onto a denser mesh of k-points.", "The remaining notes are on the crystal's structure and ground state.", "Another structure of this formula, one from Alexandria in space group I4/mmm, lies 30 meV per atom below the crystal."]}, "run_times": {"this_property": ["G₀W₀@r²SCAN quasiparticle energies with their ground state, 2 runs (7 atoms, 289 bands, 100 eV screening cutoff): 20 s (32 k-points) and 35 s (64 k-points) on 4 vCPUs (Intel Xeon).", "r²SCAN single point with band energies (7 atoms, 72 k-points, bands at 15 k-points): 6 s on 4 vCPUs (Intel Xeon).", "G₀W₀@r²SCAN quasiparticle energies without the basis correction, with their ground state (7 atoms, 64 k-points, 289 bands, 100 eV screening cutoff): 57 s on 4 vCPUs (Intel Xeon).", "G₀W₀@r²SCAN quasiparticle energies with the basis correction, with their ground state (7 atoms, 64 k-points, 195 bands, 101 eV screening cutoff): 58 s on 4 vCPUs (Intel Xeon).", "r²SCAN+SOC single point with band energies (7 atoms, 72 k-points, with a search for the band edges over many further k-points): 8 s on 16 vCPUs (Intel Xeon).", "Together these used 14 vCPU-minutes."]}}